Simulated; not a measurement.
{"material": "amorphous SiO₂/largely crystalline HfO₂ with an oxide layer of 50% Ba and 50% Rb", "family": "dipole layers between amorphous silica and largely crystalline hafnia", "design": {"dopant": "Ba", "codopant": "Rb", "share": 50}, "added_cations_1e14_per_cm2": {"Ba": 3.63, "Rb": 3.63}, "method": "Learned potentials made this structure. NEP89 quenched the two films, and PET-MAD relaxed them, and then, with every mass set to 25 u, melted the middle of the stack at 5000 K, held it at 3200 K for 4.5 ps, cooled it to 1400 K in 9 ps and then to 100 K, and relaxed it. r²SCAN at 500 eV (PAW, Γ point, dipole correction) then relaxed it for up to 12 steps, towards 0.12 eV/Å. Atoms tagged 0 stayed where the potentials put them, and those tagged 2 moved as one body. The undoped stacks' and crystalline oxides' values were calculated beforehand in the DFT code, with the same PAW files. A threshold shift is the vacuum step of a blank, which is the same stack with a layer of HfO₂, less this stack's.", "check_against_measurements": "This method missed its check: for six elements, differences between mean shifts were 0.32 V off, where 0.25 was allowed and predicting no change gives 0.44. That supports a large change's direction, and not its size. The other quantities are unchecked. No measured shift was compared for Ba. No measured shift was compared for Rb.", "limits": "There is no silicon channel, gate metal or fixed charge, and the layer was put at the interface by hand. The potentials have no explicit long-range electrostatics. PET-MAD's energies favour large dipoles more than r²SCAN's do, so it probably exaggerates differences between layers. The slab's free faces can set its gap. The melt's height is fixed by an assumed volume for each oxide, which the added thickness mostly repeats.", "note": "This is one small glass. Its step scatters from glass to glass by 0.6 to 1.2 V, depending on the layer, so only the mean of many is a prediction. A state's shares are as the DFT code divides it among the atoms, and another division would give other shares.", "zero_of_the_shifts": "The blank only adds HfO₂ to HfO₂, which should shift nothing, yet its vacuum step lies 0.26 ± 0.05 V from that of the stack with no layer, for an unknown cause. So the zero of these shifts is unsure by about that much, and those from the blank were mostly more negative than the measured ones.", "threshold_shift_of_all_cells_V": {"mean": -1.64, "standard_error": 0.106, "cells": 126, "mean_from_the_stack_with_no_layer": -1.378}, "r2SCAN": {"vacuum_step_hafnia_less_silica_eV": 1.535, "slab_gap_eV": 2.687, "highest_filled_state_shares": {"O": 0.94, "Si": 0.01, "Hf": 0.04, "Rb": 0.0, "Ba": 0.01}, "lowest_empty_state_shares": {"O": 0.69, "Si": 0.29, "Hf": 0.0, "Rb": 0.01, "Ba": 0.02}, "threshold_shift_V": -3.39, "largest_force_left_eV_per_angstrom": 0.42, "dopants": {"Ba": {"effective_coordination_number": 4.95, "oxygen_bond_angstrom": 2.65, "share_of_its_oxygens_on_Si": 0.44, "share_of_its_oxygens_on_Hf": 0.56}, "Rb": {"effective_coordination_number": 5.18, "oxygen_bond_angstrom": 2.96, "share_of_its_oxygens_on_Si": 0.5, "share_of_its_oxygens_on_Hf": 0.62}}, "Si_O_Si_bridges": 44, "oxygens_on_one_Si": 8, "O_O_bonds": 0}, "structure_from_the_learned_potentials": {"cell_angstrom": [10.5, 10.5, 30.0], "elements": "O O O O O O O O O O Si O O Si O Si O Si Si Si O O Si O Si Si O O O O O O O O O Si Si Si Si O O O O Si Si Si Si O O O O O O Si O Si Si Si O Si Si O O O Si O O O O O O O Hf O O Hf O O O Hf Hf O Hf O Hf Hf Hf Hf O Hf O O Hf O O O Hf Hf Hf O O O O O O O O O O O O Hf Hf O Hf Hf O O O Hf O O Hf O O O O O Hf O O O O O O Hf O O Hf O O O O Hf O Rb Ba Ba Rb Rb Ba O O Rb O O Ba O", "tags": "00000010100110011001011100111000000101111111001101010010101110101011111111121122221111221121212211222221111222121122121111112121212212212211222211111111111111", "positions_angstrom": [[5.554, 1.892, 6.441], [6.562, 4.452, 5.933], [10.26, 9.547, 7.878], [0.335, 1.472, 8.997], [4.855, 10.169, 7.805], [3.696, 0.195, 5.465], [9.949, 3.775, 12.086], [0.95, 10.071, 5.551], [0.693, 7.478, 10.26], [6.982, 8.707, 7.906], [5.445, 3.518, 6.735], [5.484, 7.395, 16.041], [5.071, 1.229, 11.176], [2.313, 3.588, 6.369], [0.058, 5.784, 8.144], [3.509, 7.102, 9.657], [4.842, 4.995, 12.767], [0.138, 5.9, 6.529], [1.889, 1.726, 8.601], [3.038, 10.05, 13.184], [4.656, 7.613, 8.71], [2.453, 6.374, 8.676], [2.15, 4.903, 16.962], [8.121, 3.877, 9.914], [2.177, 0.62, 5.925], [10.296, 10.442, 9.207], [7.298, 4.129, 12.373], [1.936, 8.994, 12.484], [8.425, 1.847, 11.672], [8.821, 9.131, 5.848], [3.919, 3.954, 6.277], [5.776, 3.847, 8.325], [0.394, 7.495, 6.179], [2.238, 0.575, 7.533], [6.264, 9.827, 5.665], [5.563, 10.232, 11.532], [7.304, 8.705, 6.293], [3.542, 1.777, 11.22], [1.023, 6.111, 9.368], [10.258, 6.341, 12.54], [8.844, 10.388, 9.984], [6.267, 5.541, 10.394], [3.026, 8.521, 10.251], [3.457, 4.821, 11.918], [7.601, 5.665, 6.375], [6.919, 4.729, 9.129], [8.568, 0.25, 11.616], [4.546, 9.587, 12.614], [7.612, 5.646, 7.997], [3.606, 6.081, 10.9], [9.173, 5.46, 5.928], [9.489, 9.85, 12.506], [2.057, 3.175, 7.916], [10.387, 9.056, 6.336], [0.86, 9.981, 10.309], [5.102, 0.3, 6.321], [6.299, 5.41, 12.087], [5.566, 8.991, 8.671], [2.026, 4.87, 12.714], [1.585, 8.724, 10.928], [8.475, 3.432, 11.472], [7.103, 7.134, 5.838], [1.213, 6.168, 16.646], [1.957, 2.213, 5.502], [0.488, 5.052, 12.033], [1.336, 4.87, 6.019], [5.806, 9.349, 10.2], [6.845, 6.774, 12.642], [3.565, 3.371, 11.262], [0.919, 4.937, 10.435], [2.854, 1.433, 9.829], [7.058, 10.239, 12.12], [4.911, 6.102, 17.348], [6.508, 1.626, 18.831], [9.811, 4.276, 19.195], [1.311, 7.272, 23.003], [3.185, 2.038, 18.951], [6.892, 9.592, 18.466], [8.31, 5.906, 24.479], [10.061, 4.607, 24.108], [4.813, 2.023, 23.006], [4.813, 5.904, 24.475], [10.247, 5.883, 20.386], [8.383, 1.647, 20.76], [1.318, 3.169, 19.165], [6.459, 0.259, 20.354], [6.559, 9.856, 24.105], [6.563, 4.61, 24.106], [8.412, 2.26, 17.101], [8.421, 2.788, 19.052], [6.559, 8.383, 22.713], [1.412, 4.632, 20.564], [1.31, 2.021, 23.007], [6.626, 6.773, 18.719], [1.309, 8.712, 24.528], [8.308, 0.654, 24.482], [3.057, 6.064, 20.232], [10.153, 0.322, 20.319], [10.058, 9.858, 24.106], [3.062, 3.133, 22.722], [10.061, 3.133, 22.72], [8.308, 8.713, 24.525], [4.814, 3.463, 24.532], [4.92, 1.808, 20.933], [2.736, 4.76, 18.534], [8.267, 6.753, 20.873], [10.292, 1.759, 18.925], [4.807, 0.654, 24.478], [10.061, 8.383, 22.716], [3.06, 8.384, 22.716], [1.331, 1.841, 20.91], [8.31, 7.271, 23.001], [5.051, 3.09, 19.185], [5.571, 4.181, 17.61], [4.81, 7.272, 23.001], [3.062, 4.607, 24.108], [1.338, 7.129, 20.81], [1.311, 5.902, 24.476], [1.295, 3.498, 17.023], [6.349, 5.792, 20.456], [8.115, 9.524, 20.811], [3.531, 5.096, 16.109], [8.162, 8.218, 19.29], [4.593, 4.637, 20.362], [8.311, 3.464, 24.532], [1.49, 9.968, 19.877], [10.058, 5.854, 22.52], [7.032, 4.006, 19.882], [8.311, 2.021, 23.008], [4.646, 9.95, 19.95], [1.31, 3.461, 24.535], [3.053, 0.605, 22.521], [3.616, 7.134, 18.485], [3.061, 5.856, 22.522], [10.056, 0.605, 22.523], [3.066, 0.582, 20.425], [4.81, 8.712, 24.529], [6.558, 0.606, 22.522], [8.025, 0.266, 17.12], [4.781, 7.058, 20.95], [1.308, 0.653, 24.48], [6.562, 5.856, 22.518], [6.563, 3.134, 22.719], [3.059, 9.859, 24.106], [6.5, 0.141, 15.891], [9.232, 5.14, 16.554], [8.606, 7.636, 11.064], [0.94, 8.515, 17.637], [5.698, 2.822, 15.232], [2.766, 7.041, 14.431], [4.622, 9.6, 17.201], [2.807, 1.049, 12.479], [2.907, 10.014, 14.745], [0.364, 1.264, 14.898], [9.451, 9.785, 18.69], [9.778, 7.07, 18.813], [7.353, 8.66, 14.516], [9.182, 9.691, 16.0]]}, "structure_after_r2SCAN": {"cell_angstrom": [10.5, 10.5, 30.0], "elements": "O O O O O O O O O O Si O O Si O Si O Si Si Si O O Si O Si Si O O O O O O O O O Si Si Si Si O O O O Si Si Si Si O O O O O O Si O Si Si Si O Si Si O O O Si O O O O O O O Hf O O Hf O O O Hf Hf O Hf O Hf Hf Hf Hf O Hf O O Hf O O O Hf Hf Hf O O O O O O O O O O O O Hf Hf O Hf Hf O O O Hf O O Hf O O O O O Hf O O O O O O Hf O O Hf O O O O Hf O Rb Ba Ba Rb Rb Ba O O Rb O O Ba O", "tags": "00000010100110011001011100111000000101111111001101010010101110101011111111121122221111221121212211222221111222121122121111112121212212212211222211111111111111", "positions_angstrom": [[5.554, 1.892, 6.441], [6.562, 4.452, 5.933], [10.26, 9.547, 7.878], [0.335, 1.472, 8.997], [4.855, 10.169, 7.805], [3.696, 0.195, 5.465], [9.982, 3.728, 12.052], [0.95, 10.071, 5.551], [0.693, 7.475, 10.259], [6.982, 8.707, 7.906], [5.445, 3.518, 6.735], [5.956, 7.413, 15.994], [5.067, 1.252, 11.183], [2.313, 3.588, 6.369], [0.058, 5.784, 8.144], [3.502, 7.114, 9.659], [4.852, 4.931, 12.721], [0.138, 5.9, 6.529], [1.889, 1.726, 8.601], [2.99, 10.094, 13.186], [4.656, 7.613, 8.71], [2.453, 6.378, 8.673], [2.385, 5.26, 16.822], [8.126, 3.87, 9.89], [2.177, 0.62, 5.925], [10.296, 10.442, 9.207], [7.337, 4.147, 12.344], [1.923, 9.004, 12.492], [8.416, 1.834, 11.634], [8.821, 9.131, 5.848], [3.919, 3.954, 6.277], [5.776, 3.847, 8.325], [0.394, 7.495, 6.179], [2.238, 0.575, 7.533], [6.264, 9.827, 5.665], [5.547, 10.248, 11.543], [7.304, 8.705, 6.293], [3.535, 1.79, 11.2], [1.024, 6.113, 9.373], [10.2, 6.293, 12.481], [8.826, 10.402, 9.932], [6.263, 5.536, 10.382], [3.008, 8.529, 10.245], [3.448, 4.817, 11.891], [7.601, 5.665, 6.375], [6.919, 4.729, 9.129], [8.548, 0.238, 11.574], [4.499, 9.621, 12.598], [7.612, 5.646, 7.997], [3.606, 6.104, 10.909], [9.173, 5.46, 5.928], [9.47, 9.778, 12.396], [2.057, 3.175, 7.916], [10.387, 9.056, 6.336], [0.865, 9.975, 10.292], [5.102, 0.3, 6.321], [6.31, 5.402, 12.078], [5.566, 8.991, 8.671], [2.034, 4.877, 12.708], [1.572, 8.723, 10.944], [8.496, 3.42, 11.454], [7.103, 7.134, 5.838], [1.51, 6.388, 16.111], [1.957, 2.213, 5.502], [0.495, 5.028, 12.026], [1.336, 4.87, 6.019], [5.778, 9.378, 10.194], [6.795, 6.786, 12.634], [3.526, 3.386, 11.187], [0.941, 4.929, 10.425], [2.877, 1.413, 9.799], [7.046, 10.247, 12.107], [5.47, 6.132, 17.349], [7.141, 1.682, 18.712], [10.311, 4.465, 19.154], [1.877, 7.442, 22.908], [3.736, 2.384, 18.839], [7.336, 9.658, 18.405], [8.877, 6.077, 24.384], [10.627, 4.777, 24.013], [5.379, 2.193, 22.912], [5.379, 6.074, 24.381], [10.85, 6.086, 20.269], [8.96, 1.775, 20.652], [1.822, 3.465, 19.089], [7.03, 0.378, 20.321], [7.125, 10.026, 24.01], [7.13, 4.781, 24.011], [8.975, 2.358, 17.014], [9.002, 2.915, 18.962], [7.126, 8.553, 22.619], [1.984, 4.766, 20.64], [1.876, 2.191, 22.913], [7.221, 6.839, 18.594], [1.876, 8.882, 24.434], [8.875, 0.824, 24.388], [3.55, 6.336, 20.141], [10.798, 0.528, 20.199], [10.625, 10.028, 24.012], [3.628, 3.303, 22.627], [10.627, 3.303, 22.625], [8.874, 8.883, 24.431], [5.38, 3.634, 24.438], [5.487, 2.038, 20.809], [2.442, 5.498, 18.472], [8.837, 6.876, 20.748], [10.891, 1.992, 18.83], [5.374, 0.824, 24.383], [10.627, 8.553, 22.621], [3.627, 8.554, 22.621], [1.884, 2.015, 20.816], [8.876, 7.441, 22.906], [5.716, 3.193, 19.017], [6.153, 4.169, 17.331], [5.376, 7.442, 22.907], [3.628, 4.777, 24.014], [1.877, 7.371, 20.738], [1.878, 6.073, 24.382], [1.766, 3.741, 16.935], [6.913, 5.935, 20.357], [8.585, 9.6, 20.759], [3.916, 5.279, 16.254], [8.705, 8.375, 19.208], [5.082, 4.963, 19.707], [8.878, 3.634, 24.438], [2.121, 10.247, 19.585], [10.624, 6.025, 22.426], [7.516, 4.099, 19.78], [8.877, 2.191, 22.913], [5.176, 10.153, 19.958], [1.876, 3.631, 24.441], [3.62, 0.776, 22.427], [4.222, 7.299, 18.392], [3.627, 6.026, 22.427], [10.623, 0.775, 22.428], [3.623, 0.876, 20.328], [5.377, 8.882, 24.434], [7.124, 0.776, 22.427], [8.31, 0.437, 17.055], [5.362, 7.18, 20.852], [1.874, 0.823, 24.386], [7.129, 6.026, 22.424], [7.13, 3.304, 22.624], [3.626, 10.029, 24.012], [6.778, 0.277, 15.852], [9.438, 5.411, 16.538], [8.587, 7.614, 11.083], [1.189, 8.8, 17.16], [5.202, 2.734, 15.25], [3.588, 7.12, 14.33], [4.998, 9.557, 17.405], [2.776, 1.082, 12.452], [2.895, 10.091, 14.748], [0.679, 1.794, 15.291], [9.919, 10.046, 18.633], [10.341, 7.294, 18.684], [7.656, 8.759, 14.535], [9.464, 9.793, 15.953]]}, "run_times": ["melt and quench of 2 cells with the learned potential PET-MAD, 64 runs (158 atoms): 2,030 to 7,822 s each on 4 vCPUs (AMD EPYC, Intel Xeon).", "r²SCAN relaxation, 126 runs (158 atoms): 132 to 1,208 s each on 16 vCPUs (AMD EPYC, Intel Xeon).", "HSE06 single point, 4 runs (158 atoms): 403 to 913 s each on 16 vCPUs (AMD EPYC, Intel Xeon)."]}